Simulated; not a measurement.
{"formula": "Mg2Ir5BeB2", "space_group": "P4/mbm", "property": "Bader charges", "method": {"name": "r²SCAN, with Bader's analysis of the density", "program": "our DFT code", "known_error": "In our tests on over 100 crystals, our DFT code's and VASP's mean charges of an element differed by 0.01 e in the median, and by about 0.3 e at most, in perchlorates, where our DFT code's match a calculation with all the electrons."}, "notes": ["Sites are numbered by element in the order of the structure's list, and are given only where an element's atoms differ by 0.05 e or more.", "A Bader charge is not an oxidation state: in a salt it's usually smaller, and in an alloy it also counts how the atoms share the space.", "Our own script averages the atoms' charges, and gives any maximum of the density on a bond between two like atoms of a non-metal or metalloid to those atoms.", "Electrons between the atoms, as in an electride, count as an atom's unless the density has a maximum there.", "The values leave out spin–orbit coupling."], "structure": {"cell": {"a": 9.21, "c": 2.879}, "sites": [["Mg", "4g", 0.1758, 0.6758, 0], ["Ir", "2c", 0, 0.5, 0.5], ["Ir", "8j", 0.0699, 0.2064, 0.5], ["Be", "2a", 0, 0, 0], ["B", "4g", 0.37, 0.87, 0]], "relaxed_in": "r²SCAN", "starting_structure": "a calculated one from the Materials Project"}, "values": {"mean_charges_e": {"Mg": 1.66, "Ir": -1.03, "Be": 1.57, "B": 0.14}, "charges_of_unlike_sites_e": {"Ir1": -0.83, "Ir2": -1.09}, "mean_basin_volumes_Å3": {"Mg": 4.9, "Ir": 19.5, "Be": 2.1, "B": 6.3}}, "ground_state": {"method": "r²SCAN", "program": "our DFT code", "energy_above_hull_meV_per_atom": 0, "magnetic_order": "none"}, "run_times": {"this_property": ["Our DFT code, r²SCAN single point with Bader charges (20 atoms, 352 k-points): 27 s on 16 vCPUs (AMD EPYC)."]}}